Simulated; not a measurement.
{"formula": "Na2Al2SnS6", "space_group": "C2/m", "property": "spin–orbit splittings at the band edges", "method": {"name": "r²SCAN with spin–orbit coupling", "program": "dft", "known_error": "In our tests on 11 semiconductors with no atom heavier than tellurium, r²SCAN's split-off energies were typically 5% under the measured ones (in Carrier and Wei, arXiv:cond-mat/0403409), while its gaps are usually too narrow, and its spin splittings have had only one test against measurement (Sakano et al., arXiv:1205.3005)."}, "notes": ["The bands, and so the gap, were made self-consistent with spin–orbit coupling, with no atom moved.", "The crystal has an inversion, which with time reversal keeps every level twofold, so no band's spins are split.", "Coordinates of k are in the reciprocal axes of the conventional cell.", "The remaining notes are on the crystal's structure and ground state.", "The gap in r²SCAN is typically 20 to 30% too narrow, by our tests."], "structure": {"cell": {"a": 6.175, "b": 10.771, "c": 7.042, "beta": 106.55}, "sites": [["Na", "4g", 0, 0.1632, 0], ["Al", "4h", 0, 0.331, 0.5], ["Sn", "2c", 0, 0, 0.5], ["S", "4i", 0.2799, 0, 0.2982], ["S", "8j", 0.2381, 0.174, 0.7036]], "relaxed_in": "r²SCAN", "starting_structure": "a calculated one from the Alexandria database"}, "values": {"r²SCAN_gap_without_the_coupling_eV": 2.13, "r²SCAN_gap_with_the_coupling_eV": 2.13, "valence_top_at": "near k = (0.12, 0.37, −0.33)", "conduction_bottom_at": "zone-boundary point k = (0, 1, 0)", "valence_spin_splitting_meV": 0, "valence_spin_splitting_coefficient_α_eV_Å": 0, "conduction_spin_splitting_meV": 0, "conduction_spin_splitting_coefficient_α_eV_Å": 0}, "ground_state": {"method": "r²SCAN", "program": "dft", "energy_above_hull_meV_per_atom": 18, "magnetic_order": "none"}, "notes_on_the_results": {"notes": ["Without the coupling, neither edge is a threefold level that lies clear of the other bands, so no split-off energy is given."]}, "run_times": {"this_property": ["r²SCAN+SOC single point with band energies (11 atoms, 45 k-points, with a search for the band edges over many further k-points): 12 s on 16 vCPUs (Intel Xeon)."]}}